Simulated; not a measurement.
{"series": "S in place of Ti at the interfaces of TiSi2 (C54)", "what_changes": "the other material or the faces that meet", "about": "These values are gathered from the members' own records, and the series may have further members that aren't given here. A pair of members is compared in the methods that have both. The methods disagree on it if two put it in opposite orders, each by more than any stated margin, and it's otherwise too close to tell if one is within that margin. Signs are counted likewise. A percentage is null where the mean size is within the margin. Agreement between methods doesn't show that they're right.", "quantities": [{"quantity": "segregation energy, in eV: the guest's lowest form at the interface less its lowest in the bulk, so negative where it's bound", "methods_and_checks": [{"for": ["coincidence interface of C54 TiSi2(001) with two sheets of graphene"], "about": "r²SCAN+rVV10 relaxations, from a learned potential's search, with the other methods as single points on those structures, scaled to their own lattices. They're at 0 K, with one guest in a small periodic cell. A guest is kept to its named sort of site, in the bulk too, though it may prefer another. In our tests on 6 cases at interfaces, twice the area moved the lowest segregation energy by 0.04 eV on average (8% of the mean size, and at most 0.11 eV), and the change in the work of separation by 0.07 eV on average (8% of the mean size, and at most 0.18 eV). Harder searches on other potentials found a form over 0.05 eV lower, in the bulk or at the interface, in none of 20 random cases, and on the faces in 4 of 20. None of those tests had a compound wire or SiO2. Too few measurements could be compared to pass or fail our segregation energies at interfaces. Against the only one, a loosely measured enthalpy at Al's interface with Al₂O₃, r²SCAN bound the guest too weakly, by 57% of the measured size."}, {"for": ["coincidence interface of C54 TiSi2(001) with Si-terminated 3C-SiC(111)", "metastable form of the coincidence interface of C54 TiSi2(001) with N-terminated wurtzite AlN(000-1)", "coincidence interface of C54 TiSi2(001) with N-terminated wurtzite AlN(000-1)", "metastable form of the coincidence interface of C54 TiSi2(001) with N-terminated TiN(111)", "coincidence interface of C54 TiSi2(001) with Ti-terminated TiN(111)", "coincidence interface of C54 TiSi2(001) with bcc Ta(110)", "coincidence interface of C54 TiSi2(001) with Ta-terminated WC-type TaN(0001)", "coincidence interface of C54 TiSi2(001) with N-terminated TiN(111)", "coincidence interface of C54 TiSi2(001) with Ru(0001)", "coherent interface of C54 TiSi2(001) with O-terminated α-quartz SiO2(0001)"], "about": "r²SCAN relaxations, from a learned potential's search, with the other methods as single points on those structures, scaled to their own lattices. They're at 0 K, with one guest in a small periodic cell. A guest is kept to its named sort of site, in the bulk too, though it may prefer another. In our tests on 6 cases at interfaces, twice the area moved the lowest segregation energy by 0.04 eV on average (8% of the mean size, and at most 0.11 eV), and the change in the work of separation by 0.07 eV on average (8% of the mean size, and at most 0.18 eV). Harder searches on other potentials found a form over 0.05 eV lower, in the bulk or at the interface, in none of 20 random cases, and on the faces in 4 of 20. None of those tests had a compound wire or SiO2. Too few measurements could be compared to pass or fail our segregation energies at interfaces. Against the only one, a loosely measured enthalpy at Al's interface with Al₂O₃, r²SCAN bound the guest too weakly, by 57% of the measured size."}, {"for": ["coincidence interface of C54 TiSi2(001) with hcp Co(0001)"], "about": "A guest is kept to its named sort of site, in the bulk too, though it may prefer another. In our tests on 6 cases at interfaces, twice the area moved the lowest segregation energy by 0.04 eV on average (8% of the mean size, and at most 0.11 eV), and the change in the work of separation by 0.07 eV on average (8% of the mean size, and at most 0.18 eV). Harder searches on other potentials found a form over 0.05 eV lower, in the bulk or at the interface, in none of 20 random cases, and on the faces in 4 of 20. None of those tests had a compound wire or SiO2. Too few measurements could be compared to pass or fail our segregation energies at interfaces. Against the only one, a loosely measured enthalpy at Al's interface with Al₂O₃, r²SCAN bound the guest too weakly, by 57% of the measured size."}], "members": [{"member": "coincidence interface of C54 TiSi2(001) with two sheets of graphene", "note": "The clean interface already has Si on a site of the crystal's Ti (2.0 Å from the plane). Sites here are named by their atoms in the clean cell. So a guest or vacancy in such an atom's place is really on the other sublattice, and its binding includes that antisite's removal, while the other element in its place restores the crystal's order.", "r²SCAN+rVV10": -3.47, "rev-vdW-DF2": -3.24, "RPBE+D4": -3.96}, {"member": "coincidence interface of C54 TiSi2(001) with Si-terminated 3C-SiC(111)", "note": "The clean interface already has Ti on a site of the crystal's Si (0.8 Å from the plane) and Si on a site of the crystal's Ti (1.4 Å from the plane). Sites here are named by their atoms in the clean cell. So a guest or vacancy in such an atom's place is really on the other sublattice, and its binding includes that antisite's removal, while the other element in its place restores the crystal's order.", "r²SCAN": -2.78, "PBEsol": -2.61, "RPBE": -2.57}, {"member": "metastable form of the coincidence interface of C54 TiSi2(001) with N-terminated wurtzite AlN(000-1)", "note": "The clean interface is only metastable. ", "r²SCAN": -3.45, "PBEsol": -3.34, "RPBE": -3.19}, {"member": "coincidence interface of C54 TiSi2(001) with N-terminated wurtzite AlN(000-1)", "note": "Unlike atoms of the wire have changed places beside the clean interface, so some may lie on the other element's sites. Sites here are named by their atoms in the clean cell. So a guest or vacancy in such an atom's place is really on the other sublattice, and its binding includes that antisite's removal, while the other element in its place restores the crystal's order.", "r²SCAN": -2.44, "PBEsol": -2.35, "RPBE": -2.26}, {"member": "metastable form of the coincidence interface of C54 TiSi2(001) with N-terminated TiN(111)", "note": "The clean interface is only metastable. The clean interface already has Ti near a site of the crystal's Si (0.5 Å from the plane). Sites here are named by their atoms in the clean cell. So a guest or vacancy in such an atom's place is really on the other sublattice, and its binding includes that antisite's removal, while the other element in its place restores the crystal's order.", "r²SCAN": -2.56, "PBEsol": -2.16, "RPBE": -2.33}, {"member": "coincidence interface of C54 TiSi2(001) with Ti-terminated TiN(111)", "note": "In r²SCAN, at the interface, the final single point has forces of up to 0.37 eV/Å, so the form may lie somewhat lower. In r²SCAN, PBEsol and RPBE, at the interface, the cell without the guest is magnetic, which may be an artefact.", "r²SCAN": -3.37, "PBEsol": -3.21, "RPBE": -3.07}, {"member": "coincidence interface of C54 TiSi2(001) with bcc Ta(110)", "r²SCAN": -3.26, "PBEsol": -3.15, "RPBE": -2.96}, {"member": "coincidence interface of C54 TiSi2(001) with Ta-terminated WC-type TaN(0001)", "note": "In r²SCAN, at the interface, the cell without the guest is magnetic, which may be an artefact.", "r²SCAN": -3.06, "PBEsol": -2.76, "RPBE": -2.78}, {"member": "coincidence interface of C54 TiSi2(001) with N-terminated TiN(111)", "note": "A form that counts at the interface moves three or more of the host's atoms by over 0.6 Å in this narrow cell, so its energy may depend on the coverage. The clean interface already has Ti on a site of the crystal's Si (0.5 Å from the plane) and Si on sites of the crystal's Ti (2.7 to 3.0 Å from the plane). Sites here are named by their atoms in the clean cell. So a guest or vacancy in such an atom's place is really on the other sublattice, and its binding includes that antisite's removal, while the other element in its place restores the crystal's order.", "r²SCAN": -2.22, "PBEsol": -1.83, "RPBE": -2.07}, {"member": "coincidence interface of C54 TiSi2(001) with hcp Co(0001)"}, {"member": "coincidence interface of C54 TiSi2(001) with Ru(0001)", "r²SCAN": -1.25, "PBEsol": -1.48, "RPBE": -1.29}, {"member": "coherent interface of C54 TiSi2(001) with O-terminated α-quartz SiO2(0001)", "note": "A form at the interface that relaxed about 0.1 eV lower isn't counted, since in it the guest and another defect lie apart.", "r²SCAN": -2.75, "PBEsol": -2.39, "RPBE": -2.46}]}, {"quantity": "change in the ideal work of separation, in eV for each guest, when the interface is parted into two free faces, with the guest on the face of the wire", "methods_and_checks": [{"for": ["coincidence interface of C54 TiSi2(001) with two sheets of graphene"], "about": "r²SCAN+rVV10 relaxations, from a learned potential's search, with the other methods as single points on those structures, scaled to their own lattices. They're at 0 K, with one guest in a small periodic cell. A guest is kept to its named sort of site, in the bulk too, though it may prefer another. In our tests on 6 cases at interfaces, twice the area moved the lowest segregation energy by 0.04 eV on average (8% of the mean size, and at most 0.11 eV), and the change in the work of separation by 0.07 eV on average (8% of the mean size, and at most 0.18 eV). Harder searches on other potentials found a form over 0.05 eV lower, in the bulk or at the interface, in none of 20 random cases, and on the faces in 4 of 20. None of those tests had a compound wire or SiO2. This sort missed its lab check, of the sign of a guest's effect on adhesion. With the guest in the lowest form that counted on either face, r²SCAN (in some cases r²SCAN+rVV10) had the right sign in 12 of 13 cases where it lowers a measured adhesion, and in 6 of 11 where it raises one (3 of 11 before we found values on oxides' faces unsound, and stopped counting them). With the guest kept on the wire's face those were 9 of 13 and 9 of 11. Most of the measurements are loose, and a bare face can be far more reactive than a real one."}, {"for": ["coincidence interface of C54 TiSi2(001) with Si-terminated 3C-SiC(111)", "metastable form of the coincidence interface of C54 TiSi2(001) with N-terminated wurtzite AlN(000-1)", "coincidence interface of C54 TiSi2(001) with N-terminated wurtzite AlN(000-1)", "metastable form of the coincidence interface of C54 TiSi2(001) with N-terminated TiN(111)", "coincidence interface of C54 TiSi2(001) with Ti-terminated TiN(111)", "coincidence interface of C54 TiSi2(001) with bcc Ta(110)", "coincidence interface of C54 TiSi2(001) with Ta-terminated WC-type TaN(0001)", "coincidence interface of C54 TiSi2(001) with N-terminated TiN(111)", "coincidence interface of C54 TiSi2(001) with Ru(0001)", "coherent interface of C54 TiSi2(001) with O-terminated α-quartz SiO2(0001)"], "about": "r²SCAN relaxations, from a learned potential's search, with the other methods as single points on those structures, scaled to their own lattices. They're at 0 K, with one guest in a small periodic cell. A guest is kept to its named sort of site, in the bulk too, though it may prefer another. In our tests on 6 cases at interfaces, twice the area moved the lowest segregation energy by 0.04 eV on average (8% of the mean size, and at most 0.11 eV), and the change in the work of separation by 0.07 eV on average (8% of the mean size, and at most 0.18 eV). Harder searches on other potentials found a form over 0.05 eV lower, in the bulk or at the interface, in none of 20 random cases, and on the faces in 4 of 20. None of those tests had a compound wire or SiO2. This sort missed its lab check, of the sign of a guest's effect on adhesion. With the guest in the lowest form that counted on either face, r²SCAN (in some cases r²SCAN+rVV10) had the right sign in 12 of 13 cases where it lowers a measured adhesion, and in 6 of 11 where it raises one (3 of 11 before we found values on oxides' faces unsound, and stopped counting them). With the guest kept on the wire's face those were 9 of 13 and 9 of 11. Most of the measurements are loose, and a bare face can be far more reactive than a real one."}, {"for": ["coincidence interface of C54 TiSi2(001) with hcp Co(0001)"], "about": "A guest is kept to its named sort of site, in the bulk too, though it may prefer another. In our tests on 6 cases at interfaces, twice the area moved the lowest segregation energy by 0.04 eV on average (8% of the mean size, and at most 0.11 eV), and the change in the work of separation by 0.07 eV on average (8% of the mean size, and at most 0.18 eV). Harder searches on other potentials found a form over 0.05 eV lower, in the bulk or at the interface, in none of 20 random cases, and on the faces in 4 of 20. None of those tests had a compound wire or SiO2. This sort missed its lab check, of the sign of a guest's effect on adhesion. With the guest in the lowest form that counted on either face, r²SCAN (in some cases r²SCAN+rVV10) had the right sign in 12 of 13 cases where it lowers a measured adhesion, and in 6 of 11 where it raises one (3 of 11 before we found values on oxides' faces unsound, and stopped counting them). With the guest kept on the wire's face those were 9 of 13 and 9 of 11. Most of the measurements are loose, and a bare face can be far more reactive than a real one."}], "members": [{"member": "coincidence interface of C54 TiSi2(001) with two sheets of graphene", "note": "So its faces are metastable, and the value of a guest that disturbs them is unsure by up to about 0.4 eV. The clean interface already has Si on a site of the crystal's Ti (2.0 Å from the plane). Sites here are named by their atoms in the clean cell. So a guest or vacancy in such an atom's place is really on the other sublattice, and its binding includes that antisite's removal, while the other element in its place restores the crystal's order.", "r²SCAN+rVV10": -1.5, "rev-vdW-DF2": -1.25, "RPBE+D4": -0.58}, {"member": "coincidence interface of C54 TiSi2(001) with Si-terminated 3C-SiC(111)", "note": "A form that counts on the faces moves three or more of the host's atoms by over 0.6 Å in this narrow cell, so its energy may depend on the coverage. In r²SCAN, PBEsol and RPBE, on the faces, the cell without the guest is magnetic, and the guest can change its moments. The clean interface already has Ti on a site of the crystal's Si (0.8 Å from the plane) and Si on a site of the crystal's Ti (1.4 Å from the plane). Sites here are named by their atoms in the clean cell. So a guest or vacancy in such an atom's place is really on the other sublattice, and its binding includes that antisite's removal, while the other element in its place restores the crystal's order.", "r²SCAN": -1.82, "PBEsol": -1.51, "RPBE": -1.71}, {"member": "metastable form of the coincidence interface of C54 TiSi2(001) with N-terminated wurtzite AlN(000-1)", "note": "The clean interface is only metastable. In r²SCAN, PBEsol and RPBE, on the faces, the cell without the guest is magnetic, and the guest can change its moments. The clean TiSi2 parts more easily within itself, so this isn't where the joint would break, and its own atoms may also gain by staying on the other face. So its faces are metastable, and the value of a guest that disturbs them is unsure by up to about 0.4 eV.", "r²SCAN": -1.41, "PBEsol": -1.22, "RPBE": -1.36}, {"member": "coincidence interface of C54 TiSi2(001) with N-terminated wurtzite AlN(000-1)", "note": "A form that counts on the faces moves three or more of the host's atoms by over 0.6 Å in this narrow cell, so its energy may depend on the coverage. In r²SCAN, PBEsol and RPBE, on the faces, the cell without the guest is magnetic, and the guest can change its moments. The clean TiSi2 parts more easily within itself, so this isn't where the joint would break, and its own atoms may also gain by staying on the other face. So its faces are metastable, and the value of a guest that disturbs them is unsure by up to about 1.1 eV. Unlike atoms of the wire have changed places beside the clean interface, so some may lie on the other element's sites. Sites here are named by their atoms in the clean cell. So a guest or vacancy in such an atom's place is really on the other sublattice, and its binding includes that antisite's removal, while the other element in its place restores the crystal's order.", "r²SCAN": -3.07, "PBEsol": -3.02, "RPBE": -2.96}, {"member": "metastable form of the coincidence interface of C54 TiSi2(001) with N-terminated TiN(111)", "note": "The clean interface is only metastable. Relaxed again without the guest, the host of the form on the TiSi2 ends in another form, 0.43 eV below the clean parted cell in r²SCAN. The guest's energies there count from that host. If it takes that form only once the guest has gone, they're too high by as much. In r²SCAN, PBEsol and RPBE, on the faces, the cell without the guest is magnetic, and the guest can change its moments. The clean TiSi2 parts more easily within itself, so this isn't where the joint would break, and its own atoms may also gain by staying on the other face. So its faces are metastable, and the value of a guest that disturbs them is unsure by up to about 1.8 eV. The clean interface already has Ti near a site of the crystal's Si (0.5 Å from the plane). Sites here are named by their atoms in the clean cell. So a guest or vacancy in such an atom's place is really on the other sublattice, and its binding includes that antisite's removal, while the other element in its place restores the crystal's order.", "r²SCAN": -5.14, "PBEsol": -5.24, "RPBE": -4.95}, {"member": "coincidence interface of C54 TiSi2(001) with Ti-terminated TiN(111)", "note": "In r²SCAN, at the interface, the final single point has forces of up to 0.37 eV/Å, so the form may lie somewhat lower. In r²SCAN, PBEsol and RPBE, at the interface, the cell without the guest is magnetic, which may be an artefact. A form that counts on the faces moves three or more of the host's atoms by over 0.6 Å in this narrow cell, so its energy may depend on the coverage. In r²SCAN, PBEsol and RPBE, on the faces, the cell without the guest is magnetic, and the guest can change its moments. The clean TiSi2 parts more easily within itself, so this isn't where the joint would break, and its own atoms may also gain by staying on the other face.", "r²SCAN": -2.21, "PBEsol": -1.33, "RPBE": -2.07}, {"member": "coincidence interface of C54 TiSi2(001) with bcc Ta(110)", "note": "The clean TiSi2 parts more easily within itself, so this isn't where the joint would break, and its own atoms may also gain by staying on the other face.", "r²SCAN": -1.85, "PBEsol": -1.34, "RPBE": -1.77}, {"member": "coincidence interface of C54 TiSi2(001) with Ta-terminated WC-type TaN(0001)", "note": "In r²SCAN, at the interface, the cell without the guest is magnetic, which may be an artefact. In r²SCAN, on the faces, the cell without the guest is magnetic, which may be an artefact. The clean TiSi2 parts more easily within itself, so this isn't where the joint would break, and its own atoms may also gain by staying on the other face.", "r²SCAN": -2.31, "PBEsol": -2.18, "RPBE": -2.28}, {"member": "coincidence interface of C54 TiSi2(001) with N-terminated TiN(111)", "note": "A form that counts at the interface moves three or more of the host's atoms by over 0.6 Å in this narrow cell, so its energy may depend on the coverage. A form that counts on the faces moves three or more of the host's atoms by over 0.6 Å in this narrow cell, so its energy may depend on the coverage. In r²SCAN and RPBE, on the faces, the cell without the guest is magnetic, which may be an artefact. The clean TiSi2 parts more easily within itself, so this isn't where the joint would break, and its own atoms may also gain by staying on the other face. So its faces are metastable, and the value of a guest that disturbs them is unsure by up to about 3.9 eV. The clean interface already has Ti on a site of the crystal's Si (0.5 Å from the plane) and Si on sites of the crystal's Ti (2.7 to 3.0 Å from the plane). Sites here are named by their atoms in the clean cell. So a guest or vacancy in such an atom's place is really on the other sublattice, and its binding includes that antisite's removal, while the other element in its place restores the crystal's order.", "r²SCAN": -3.74, "PBEsol": -3.71, "RPBE": -3.6}, {"member": "coincidence interface of C54 TiSi2(001) with hcp Co(0001)"}, {"member": "coincidence interface of C54 TiSi2(001) with Ru(0001)", "note": "The clean TiSi2 parts more easily within itself, so this isn't where the joint would break, and its own atoms may also gain by staying on the other face.", "r²SCAN": -4.05, "PBEsol": -3.35, "RPBE": -3.68}, {"member": "coherent interface of C54 TiSi2(001) with O-terminated α-quartz SiO2(0001)", "note": "A form at the interface that relaxed about 0.1 eV lower isn't counted, since in it the guest and another defect lie apart. Relaxed again without the guest, the host of the form on the TiSi2 ends in another form, 0.17 eV below the clean parted cell in r²SCAN. The guest's energies there count from that host. If it takes that form only once the guest has gone, they're too high by as much. A form that counts on the faces moves three or more of the host's atoms by over 0.6 Å in this narrow cell, so its energy may depend on the coverage. In r²SCAN and RPBE, on the faces, the cell without the guest is magnetic, which may be an artefact. The clean TiSi2 parts more easily within itself, so this isn't where the joint would break, and its own atoms may also gain by staying on the other face. So its faces are metastable, and the value of a guest that disturbs them is unsure by up to about 1.6 eV. The bare oxygen-rich face is far more reactive than a real one, and the lowest way of pairing its oxygens wasn't searched for.", "r²SCAN": -3.62, "PBEsol": -3.94, "RPBE": -3.58}]}, {"quantity": "change in the ideal work of separation, in eV for each guest, when the interface is parted into two free faces, with the guest on the face of the other material", "methods_and_checks": ["r²SCAN relaxations, from a learned potential's search, with the other methods as single points on those structures, scaled to their own lattices. They're at 0 K, with one guest in a small periodic cell. A guest is kept to its named sort of site, in the bulk too, though it may prefer another. In our tests on 6 cases at interfaces, twice the area moved the lowest segregation energy by 0.04 eV on average (8% of the mean size, and at most 0.11 eV), and the change in the work of separation by 0.07 eV on average (8% of the mean size, and at most 0.18 eV). Harder searches on other potentials found a form over 0.05 eV lower, in the bulk or at the interface, in none of 20 random cases, and on the faces in 4 of 20. None of those tests had a compound wire or SiO2. This sort missed its lab check, of the sign of a guest's effect on adhesion. With the guest in the lowest form that counted on either face, r²SCAN (in some cases r²SCAN+rVV10) had the right sign in 12 of 13 cases where it lowers a measured adhesion, and in 6 of 11 where it raises one (3 of 11 before we found values on oxides' faces unsound, and stopped counting them). With the guest kept on the wire's face those were 9 of 13 and 9 of 11. Most of the measurements are loose, and a bare face can be far more reactive than a real one."], "members": [{"member": "coincidence interface of C54 TiSi2(001) with Ti-terminated TiN(111)", "note": "In r²SCAN, at the interface, the final single point has forces of up to 0.37 eV/Å, so the form may lie somewhat lower. In r²SCAN, PBEsol and RPBE, at the interface, the cell without the guest is magnetic, which may be an artefact. A form that counts on the faces moves three or more of the host's atoms by over 0.6 Å in this narrow cell, so its energy may depend on the coverage. In r²SCAN, PBEsol and RPBE, on the faces, the cell without the guest is magnetic, and the guest can change its moments. The clean TiSi2 parts more easily within itself, so this isn't where the joint would break, and its own atoms may also gain by staying on the other face.", "r²SCAN": -3.16, "PBEsol": -2.9, "RPBE": -3.08}, {"member": "coincidence interface of C54 TiSi2(001) with bcc Ta(110)", "note": "The clean TiSi2 parts more easily within itself, so this isn't where the joint would break, and its own atoms may also gain by staying on the other face.", "r²SCAN": -3.52, "PBEsol": -3.08, "RPBE": -3.34}, {"member": "coincidence interface of C54 TiSi2(001) with Ta-terminated WC-type TaN(0001)", "note": "In r²SCAN, at the interface, the cell without the guest is magnetic, which may be an artefact. In r²SCAN, on the faces, the cell without the guest is magnetic, which may be an artefact. The clean TiSi2 parts more easily within itself, so this isn't where the joint would break, and its own atoms may also gain by staying on the other face.", "r²SCAN": -3.9, "PBEsol": -3.71, "RPBE": -3.74}, {"member": "coincidence interface of C54 TiSi2(001) with Ru(0001)", "note": "The clean TiSi2 parts more easily within itself, so this isn't where the joint would break, and its own atoms may also gain by staying on the other face.", "r²SCAN": -4.43, "PBEsol": -3.94, "RPBE": -3.99}], "agreement": {"margin": 0.05, "all methods": {"on_each_member's_sign": {"agree": 4, "disagree": 0}, "on_each_pair's_order": {"agree": 6, "disagree": 0}}, "PBEsol against r²SCAN": {"on_each_member's_sign": {"agree": 4, "disagree": 0}, "on_each_pair's_order": {"agree": 6, "disagree": 0}, "mean_difference": 0.345, "mean_absolute_difference_as_percent_of_the_mean_size": 9.2, "mean_absolute_difference_in_changes_between_members_as_percent_of_their_mean_size": 25.8}, "RPBE against r²SCAN": {"on_each_member's_sign": {"agree": 4, "disagree": 0}, "on_each_pair's_order": {"agree": 6, "disagree": 0}, "mean_difference": 0.215, "mean_absolute_difference_as_percent_of_the_mean_size": 5.7, "mean_absolute_difference_in_changes_between_members_as_percent_of_their_mean_size": 26.3}}}]}